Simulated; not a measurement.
{"formula": "CaNiF5", "space_group": "C2/c", "property": "infrared spectrum", "method": {"name": "r²SCAN+U (U = 2.4 eV on Ni), from the harmonic vibrations at Γ and the Born charges, with those charges from Berry phases, and with the electronic permittivity in HSE06", "program": "dft", "known_error": "In our tests of r²SCAN on 200 measured infrared and Raman lines of 41 crystals, half of the frequencies were within 1.6% and nine in ten within 7%, soft ones worst, but no intensity was compared with a measurement; none of those tests was on a magnet."}, "notes": ["In our tests HSE06's electronic permittivity was 5% below the measured one in MnO, and 7 to 25% below PBEsol+U's in four oxides.", "By symmetry, the optical modes are 8Ag + 10Bg, seen in Raman spectra alone; and 10Au + 11Bu, seen in infrared spectra alone.", "Only a few kinds of bond are examined in naming a mode's motion, so it may also stretch others.", "The lines are at their harmonic, transverse frequencies. Stability away from Γ wasn't calculated. Intensities are areas, averaged over directions and for a mole of the formula as it's written. A relative one has the largest as 100, and is null where symmetry forbids the line. Brackets give the direction of the field that is absorbed. Only the main shares of the kinetic energy are given.", "The remaining notes are on the crystal's structure and ground state.", "In our tests on five chlorides and bromides, the gap in r²SCAN with a U was up to 1.5 eV too narrow. We have tested no fluoride, whose gap may be several eV too narrow.", "r²SCAN+U can choose the wrong magnetic order, or give one to a crystal that really has none."], "caution": "Some of these results are doubtful; see the notes after them.", "structure": {"cell": {"a": 8.871, "b": 6.215, "c": 7.71, "beta": 115.99}, "sites": [["Ca", "4e", 0, 0.4503, 0.25], ["Ni", "4a", 0, 0, 0], ["F", "4e", 0, 0.077, 0.25], ["F", "8f", 0.0107, 0.2934, 0.9721], ["F", "8f", 0.2226, 0.0163, 0.6146]], "relaxed_in": "r²SCAN+U (U = 2.4 eV on Ni)", "starting_structure": "a calculated one from the Materials Project"}, "values": {"infrared_active_lines": 21, "strongest_line_cm-1": 639, "its_intensity_km_per_mol": 552, "total_intensity_km_per_mol": 1999, "highest_polar_longitudinal_frequency_cm-1": 735, "lines": [{"frequency_cm-1": 1, "symmetry": "Bg", "relative_intensity": null, "raman_active": true, "kinetic_energy": "F 100%"}, {"frequency_cm-1": 17, "symmetry": "Bg", "relative_intensity": null, "raman_active": true, "kinetic_energy": "F 100%"}, {"frequency_cm-1": 51, "symmetry": "Ag", "relative_intensity": null, "raman_active": true, "kinetic_energy": "F 100%"}, {"frequency_cm-1": 122, "symmetry": "Bu (⊥ b)", "relative_intensity": 0, "raman_active": false, "kinetic_energy": "F 67%, Ni 31%"}, {"frequency_cm-1": 148, "symmetry": "Au (∥ b)", "relative_intensity": 0, "raman_active": false, "kinetic_energy": "F 72%, Ni 26%"}, {"frequency_cm-1": 153, "symmetry": "Bu (⊥ b)", "relative_intensity": 9, "raman_active": false, "kinetic_energy": "Ca 49%, F 43%"}, {"frequency_cm-1": 156, "symmetry": "Ag", "relative_intensity": null, "raman_active": true, "kinetic_energy": "F 99%"}, {"frequency_cm-1": 179, "symmetry": "Au (∥ b)", "relative_intensity": 0, "raman_active": false, "kinetic_energy": "F 75%, Ni 25%"}, {"frequency_cm-1": 189, "symmetry": "Ag", "relative_intensity": null, "raman_active": true, "kinetic_energy": "Ca 80%, F 20%"}, {"frequency_cm-1": 207, "symmetry": "Ag", "relative_intensity": null, "raman_active": true, "kinetic_energy": "F 95%"}, {"frequency_cm-1": 211, "symmetry": "Bu (⊥ b)", "relative_intensity": 2, "raman_active": false, "kinetic_energy": "F 95%"}, {"frequency_cm-1": 212, "symmetry": "Au (∥ b)", "relative_intensity": 18, "raman_active": false, "kinetic_energy": "F 61%, Ca 38%"}, {"frequency_cm-1": 224, "symmetry": "Bg", "relative_intensity": null, "raman_active": true, "kinetic_energy": "Ca 88%"}, {"frequency_cm-1": 235, "symmetry": "Bg", "relative_intensity": null, "raman_active": true, "kinetic_energy": "Ca 58%, F 42%"}, {"frequency_cm-1": 244, "symmetry": "Bu (⊥ b)", "relative_intensity": 28, "raman_active": false, "kinetic_energy": "Ca 51%, F 47%"}, {"frequency_cm-1": 248, "symmetry": "Bg", "relative_intensity": null, "raman_active": true, "kinetic_energy": "F 93%"}, {"frequency_cm-1": 259, "symmetry": "Bu (⊥ b)", "relative_intensity": 4, "raman_active": false, "kinetic_energy": "F 59%, Ca 22%, Ni 20%"}, {"frequency_cm-1": 260, "symmetry": "Bg", "relative_intensity": null, "raman_active": true, "kinetic_energy": "F 66%, Ca 34%"}, {"frequency_cm-1": 263, "symmetry": "Au (∥ b)", "relative_intensity": 0, "raman_active": false, "kinetic_energy": "F 84%, Ni 16%"}, {"frequency_cm-1": 266, "symmetry": "Ag", "relative_intensity": null, "raman_active": true, "kinetic_energy": "F 99%"}, {"frequency_cm-1": 281, "symmetry": "Bg", "relative_intensity": null, "raman_active": true, "kinetic_energy": "F 99%"}, {"frequency_cm-1": 285, "symmetry": "Bu (⊥ b)", "relative_intensity": 7, "raman_active": false, "kinetic_energy": "F 78%, Ni 21%"}, {"frequency_cm-1": 289, "symmetry": "Au (∥ b)", "relative_intensity": 23, "raman_active": false, "kinetic_energy": "F 57%, Ca 29%"}, {"frequency_cm-1": 294, "symmetry": "Au (∥ b)", "relative_intensity": 6, "raman_active": false, "kinetic_energy": "F 70%, Ni 23%"}, {"frequency_cm-1": 324, "symmetry": "Au (∥ b)", "relative_intensity": 1, "raman_active": false, "kinetic_energy": "F 69%, Ni 31%"}, {"frequency_cm-1": 325, "symmetry": "Bu (⊥ b)", "relative_intensity": 8, "raman_active": false, "kinetic_energy": "F 48%, Ni 32%, Ca 20%"}, {"frequency_cm-1": 328, "symmetry": "Bu (⊥ b)", "relative_intensity": 48, "raman_active": false, "kinetic_energy": "F 59%, Ni 34%"}, {"frequency_cm-1": 331, "symmetry": "Ag", "relative_intensity": null, "raman_active": true, "kinetic_energy": "F 88%"}, {"frequency_cm-1": 372, "symmetry": "Bg", "relative_intensity": null, "raman_active": true, "kinetic_energy": "F 92%", "motion": "stretches Ni–F"}, {"frequency_cm-1": 398, "symmetry": "Au (∥ b)", "relative_intensity": 0, "raman_active": false, "kinetic_energy": "Ni 55%, F 42%"}, {"frequency_cm-1": 431, "symmetry": "Ag", "relative_intensity": null, "raman_active": true, "kinetic_energy": "F 100%", "motion": "stretches Ni–F"}, {"frequency_cm-1": 458, "symmetry": "Bu (⊥ b)", "relative_intensity": 36, "raman_active": false, "kinetic_energy": "F 86%", "motion": "stretches Ni–F"}, {"frequency_cm-1": 498, "symmetry": "Bg", "relative_intensity": null, "raman_active": true, "kinetic_energy": "F 99%", "motion": "stretches Ni–F"}, {"frequency_cm-1": 541, "symmetry": "Bu (⊥ b)", "relative_intensity": 1, "raman_active": false, "kinetic_energy": "F 59%, Ni 41%", "motion": "stretches Ni–F"}, {"frequency_cm-1": 541, "symmetry": "Au (∥ b)", "relative_intensity": 68, "raman_active": false, "kinetic_energy": "F 57%, Ni 42%", "motion": "stretches Ni–F"}, {"frequency_cm-1": 597, "symmetry": "Ag", "relative_intensity": null, "raman_active": true, "kinetic_energy": "F 100%", "motion": "stretches Ni–F"}, {"frequency_cm-1": 603, "symmetry": "Bg", "relative_intensity": null, "raman_active": true, "kinetic_energy": "F 97%", "motion": "stretches Ni–F"}, {"frequency_cm-1": 639, "symmetry": "Bu (⊥ b)", "relative_intensity": 100, "raman_active": false, "kinetic_energy": "F 62%, Ni 38%", "motion": "stretches Ni–F"}, {"frequency_cm-1": 661, "symmetry": "Au (∥ b)", "relative_intensity": 1, "raman_active": false, "kinetic_energy": "F 64%, Ni 36%", "motion": "stretches Ni–F"}]}, "ground_state": {"method": "r²SCAN+U", "program": "dft", "energy_above_hull_meV_per_atom": 0, "magnetic_order": "antiferromagnetic"}, "notes_on_the_results": {"notes": ["The Born charges, as means over directions and each element's atoms, are 2.64 for Ca, 2.58 for Ni and −1.04 for F. A line's dipole needn't follow from the mean Born charges, since their principal values run from −2.05 to −0.43 for F.", "The lowest vibration at Γ, at 1 cm⁻¹, is too near zero to tell whether the crystal would distort."]}, "run_times": {"this_property": ["r²SCAN+U finite-difference Γ-point phonons with their ground state (14 atoms, 75 k-points, spin-polarised): 8.0 min on 16 vCPUs (AMD EPYC).", "r²SCAN+U single point with Berry-phase polarisation, 22 runs (14 atoms, 6×6×6 k-mesh, spin-polarised): 18 to 89 s each on 16 vCPUs, summing to 17 min.", "HSE06 single point (14 atoms, 30 k-points, spin-polarised): 3.8 min on 16 vCPUs (AMD EPYC).", "HSE06 DFPT permittivity and Born charges with their ground state (14 atoms, 30 k-points, further k-points of its own for the field's response, spin-polarised): 6.3 min on 32 vCPUs (Intel Xeon).", "Together these used 11 vCPU-hours."]}}